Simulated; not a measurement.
{"formula": "CaCu8In3", "space_group": "R3m", "property": "plasma frequency and Fermi velocity", "method": {"name": "r²SCAN", "program": "The DFT code and BoltzTraP2 26.3.1", "known_error": "In our tests on 28 metals, its plasma frequencies missed the measured ones by 13% in the median and were mostly too high, most of all in the magnets Fe and FeSn, at 1.7 and 2.6 times the measured."}, "notes": ["BoltzTraP2 interpolated the bands from 2128 irreducible k-points. The sums over the Fermi surface are at 300 K, without spin–orbit coupling. The plasma frequency is Drude's, unscreened. All electrons are taken to have one mean free path λ, which isn't calculated. Correlations that make electrons heavier are left out."], "structure": {"cell": {"a": 5.029, "c": 24.807}, "sites": [["Ca", "3a", 0, 0, 0], ["Cu", "3a", 0, 0, 0.1871], ["Cu", "3a", 0, 0, 0.6878], ["Cu", "9b", 0.1654, 0.8346, 0.7722], ["Cu", "9b", 0.1676, 0.8324, 0.2688], ["In", "3a", 0, 0, 0.377], ["In", "3a", 0, 0, 0.4995], ["In", "3a", 0, 0, 0.8742]], "relaxed_in": "r²SCAN", "starting_structure": "a calculated one from the Alexandria database"}, "values": {"plasma_frequency_eV": 4.72, "rms_fermi_velocity_1e5_m_per_s": 5.1, "resistivity_times_mean_free_path_1e-16_ohm_m2": 13.0, "lowest_plasma_frequency_eV": 4.66, "highest_plasma_frequency_eV": 4.75, "resistivity_times_mean_free_path_along_best_axis_1e-16_ohm_m2": 12.6, "resistivity_times_mean_free_path_along_worst_axis_1e-16_ohm_m2": 14.0}, "ground_state": {"method": "r²SCAN", "program": "dft", "energy_above_hull_meV_per_atom": 60, "magnetic_order": "none"}, "notes_on_the_results": {"notes": ["The plasma frequency is 4.75 eV in the ab plane and 4.66 along c, with a root mean square of 4.72. On their own k-mesh, these sums have 0.50 states per eV and atom at the Fermi level.", "The resistivity times λ is 12.6 × 10⁻¹⁶ Ω m² in the ab plane and 14.0 along c, with a harmonic mean of 13.0."]}, "run_times": {"this_property": ["r²SCAN single point with band energies (12 atoms, 256 k-points, bands at 58 k-points): 37 s on 4 vCPUs (AMD EPYC).", "r²SCAN single point with band energies, 10 runs (12 atoms, 256 k-points): from 18 s (bands at 132 k-points) to 73 s (bands at 826 k-points) on 16 vCPUs (AMD EPYC), summing to 7.9 min.", "BoltzTraP2, band interpolation and Boltzmann transport, 5 runs (12 atoms, 4 bands): from 9 s (826 irreducible k-points) to 31 s (2,128 irreducible k-points) on 4 vCPUs (Intel Xeon), summing to 73 s.", "Together these used 2.2 vCPU-hours."]}}